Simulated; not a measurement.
{"formula": "CaZn2", "space_group": "Imma", "property": "relaxed structure and ground state", "method": {"name": "B3LYP", "program": "dft", "in_general": "The crystal is relaxed with density functional theory in a plane-wave PAW code, using B3LYP, a hybrid functional that was fitted to molecules, with a fifth of exact exchange, with spin. DFT starts from a learned potential's guess (PET-MAD or PET-OMat) where that lies near the starting structure, and from the starting structure too where the guess goes far. A few collinear magnetic orders are tried wherever a moment survives, and the relaxation keeps the starting symmetry unless such an order lowers it. All this is at 0 K, for perfectly ordered crystals, without zero-point energy, spin–orbit coupling, a Hubbard U or long-range dispersion forces. Here r²SCAN relaxes each crystal first and searches its magnetic orders. B3LYP then relaxes it again on a coarser k-mesh, and its energy is corrected to the usual mesh by the change that r²SCAN shows between the two. In HSE06, where we tested it, that leaves an error of about 2 meV per atom in an insulator, and up to 20 in a metal. Where both functionals give a crystal no moments and a gap of over 0.15 eV, and r²SCAN shows that the coarser mesh displaces its structure, that is corrected in the same way."}, "notes": ["B3LYP began from r²SCAN's result, and ran on a coarser k-mesh. Its energy is corrected to the usual mesh by the change that r²SCAN shows between the two, which in a metal leaves it uncertain by 5 to 20 meV per atom."], "structure": {"cell": {"a": 4.657, "b": 7.483, "c": 7.669}, "sites": [["Ca", "4e", 0, 0.25, 0.0474], ["Zn", "8h", 0, 0.059, 0.6636]], "relaxed_in": "B3LYP", "starting_structure": "a calculated one from the Materials Project", "before_relaxation": {"space_group": "Imma", "cell": {"a": 4.549, "b": 7.343, "c": 7.431}, "sites": [["Ca", "4e", 0, 0.25, 0.0527], ["Zn", "8h", 0, 0.0642, 0.6635]]}}, "values": {"volume_Å3_per_atom": 22.27, "density_g_per_cm3": 4.25, "formation_energy_eV_per_atom": -0.366, "band_gap_eV": 0.0, "magnetic_order": "none"}, "notes_on_the_results": {"notes": ["Relaxed CaZn₂: space group Imma, 6 atoms in the primitive cell, 22.27 Å³ per atom, 4.25 g/cm³", "Neighbours: Ca has 12 Zn at 3.18 to 3.40 Å and 4 Ca (2 at 3.81 and 2 at 3.88 Å). Zn has 4 Zn (1 at 2.66, 2 at 2.68 and 1 at 2.86 Å) and 6 Ca at 3.18 to 3.40 Å.", "Formation energy: −0.366 eV per atom, from fcc Ca (space group Fm-3m) and hcp Zn (space group P6_3/mmc).", "Magnetism: no moments. No lower state with moments came from a search in r²SCAN.", "r²SCAN had relaxed the crystal to 20.61 Å³ per atom.", "Band gap (B3LYP): none, so it is a metal."]}, "run_times": {"this_calculation": ["r²SCAN single point, 12 runs: from 4 s (6 atoms, 144 k-points) to 21 s (6 atoms, 256 k-points, spin-polarised, light settings) on 4 vCPUs, summing to 2.4 min.", "r²SCAN single point (12 atoms, 128 k-points, spin-polarised, light settings): 8 s on 16 vCPUs (AMD EPYC).", "r²SCAN relaxation (6 atoms, 320 k-points, 5 steps): 9 s on 4 vCPUs (Intel Xeon 6975P-C).", "B3LYP relaxation (6 atoms, 144 k-points, 5 steps): 5.4 min on 16 vCPUs (Intel Xeon).", "Together these used 99 vCPU-minutes."]}}